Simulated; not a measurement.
{"formula": "Pd4CuGaAs", "space_group": "P4/mmm", "property": "Bader charges", "method": {"name": "r²SCAN, with Bader's analysis of the density", "program": "our DFT code", "known_error": "In our tests on over 100 crystals, our DFT code's and VASP's mean charges of an element differed by 0.01 e in the median, and by about 0.3 e at most, in perchlorates, where our DFT code's match a calculation with all the electrons."}, "notes": ["A Bader charge is not an oxidation state: in a salt it's usually smaller, and in an alloy it also counts how the atoms share the space.", "Our own script averages the atoms' charges, and gives any maximum of the density on a bond between two like atoms of a non-metal or metalloid to those atoms.", "Electrons between the atoms, as in an electride, count as an atom's unless the density has a maximum there."], "structure": {"cell": {"a": 3.978, "c": 6.654}, "sites": [["Pd", "4i", 0, 0.5, 0.263], ["Cu", "1a", 0, 0, 0], ["Ga", "1c", 0.5, 0.5, 0], ["As", "1b", 0, 0, 0.5]], "relaxed_in": "r²SCAN", "starting_structure": "a calculated one, made by putting other elements into a structure from the Materials Project or the Crystallography Open Database and relaxing it with the learned potential PET-OMat"}, "values": {"mean_charges_e": {"Pd": -0.23, "Cu": 0.19, "Ga": 0.64, "As": 0.09}, "mean_basin_volumes_Å3": {"Pd": 16.7, "Cu": 11.3, "Ga": 11.8, "As": 15.2}}, "ground_state": {"method": "r²SCAN", "program": "our DFT code", "energy_above_hull_meV_per_atom": 33, "magnetic_order": "none"}, "run_times": {"this_property": ["Our DFT code, r²SCAN single point with Bader charges (7 atoms, 810 k-points): 12 s on 4 vCPUs (AMD EPYC)."]}}